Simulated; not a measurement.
{"formula": "Rb3PS4", "space_group": "Pnma", "property": "large polarons", "method": {"name": "r²SCAN+rVV10, by Fröhlich's model and Feynman's solution of it, from the band masses, the Born charges and the vibrations at Γ, with the response to a field in r²SCAN", "program": "dft", "known_error": "In our tests on six simple semiconductors and halides, the electrons' coupling lay within 20% of the value that follows from measurements in five (listed by Devreese, arXiv:cond-mat/0004497) and was half of it in CuCl (whose measured phonon we took from memory), and holes, edges of d or f bands and compounds of Pb, Bi or Po weren't tested."}, "notes": ["Masses are in electron masses, at the polar phonons' energy from each band edge, and α is the Fröhlich coupling. The model leaves out short-range forces, which can trap a carrier whatever its α.", "Here k is in the reciprocal vectors of the cell that is given.", "The remaining notes are on the crystal's structure and ground state.", "The gap in r²SCAN+rVV10 is typically 20 to 30% too narrow, by our tests."], "caution": "The crystal's structure or ground state is in some doubt; see the notes after the results.", "values": {"electron_frohlich_coupling": 3.63, "electron_polaron_binding_meV": 77, "electron_polaron_mass_m_e": 1.8, "hole_frohlich_coupling": 6.15, "hole_polaron_binding_meV": null, "hole_polaron_mass_m_e": null, "mean_longitudinal_polar_phonon_meV": 20}, "structure": {"cell": {"a": 9.243, "b": 10.911, "c": 9.225}, "sites": [["Rb", "4c", 0.1547, 0.25, 0.0912], ["Rb", "8d", 0.0401, 0.5401, 0.2949], ["P", "4c", 0.223, 0.25, 0.5207], ["S", "4c", 0.0184, 0.25, 0.4318], ["S", "4c", 0.2096, 0.25, 0.7422], ["S", "8d", 0.1709, 0.5948, 0.9551]], "relaxed_in": "r²SCAN+rVV10", "starting_structure": "a measured one from the Crystallography Open Database"}, "ground_state": {"method": "r²SCAN+rVV10", "program": "dft", "energy_above_hull_meV_per_atom": 0, "magnetic_order": "none"}, "notes_on_the_results": {"notes": ["ε∞ is 3.38 and ε₀ is 7.01, and 1/ε∞ − 1/ε₀, as a mean over directions, is 0.153. The longitudinal polar modes that screen most lie between 6 and 70 meV. One mean stands for them only roughly.", "Electrons, at Γ: the conductivity mass is 0.72, and α uses ⟨√m⟩² = 0.75. Summed over the polar modes, α is 3.63, and with a mean phonon of 20 meV the length √(ħ/2mω) is 15.8 Å. The polaron is bound by 77.5 meV, and its mass is 1.8.", "Holes, at Γ: the conductivity mass is 2.1, and α uses ⟨√m⟩² = 2.1. Summed over the polar modes, α is 6.15, and with a mean phonon of 20 meV the length √(ħ/2mω) is 9.4 Å. The polaron is bound by 140 meV, and its mass is 20. The polaron's binding and mass count as no value, since so strongly coupled a carrier may well trap itself and hop, which a large polaron's model doesn't describe. Another valley at the zone-boundary point k = (0, 0.5, 0.5), 0.05 eV further from the gap, is left out.", "The remaining notes are on the crystal's structure and ground state.", "Learned potentials relaxed some other structures of this formula and put them higher, and DFT didn't calculate them, so one may still be lower."]}, "run_times": {"this_property": ["r²SCAN+rVV10 finite-difference Γ-point phonons with their ground state (32 atoms, 3×3×3 k-mesh): 5.6 min on 16 vCPUs (AMD EPYC).", "r²SCAN DFPT permittivity and Born charges with their ground state (32 atoms, 3×3×3 k-mesh, further k-points of its own for the field's response): 43 s on 16 vCPUs (AMD EPYC).", "r²SCAN+rVV10 single point with band energies, 4 runs (32 atoms, 3×3×3 k-mesh): from 14 s (bands at 15 k-points) to 31 s (bands at 56 k-points) on 16 vCPUs (AMD EPYC), summing to 81 s.", "Together these used 2.0 vCPU-hours."]}}